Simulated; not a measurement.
{"formula": "K3Ta3O6(BO3)2", "space_group": "P-62m", "property": "orbital make-up of the electronic states", "method": {"name": "r²SCAN, with Löwdin's projections of the states", "program": "our DFT code", "known_error": "In our tests on 61 crystals, our DFT code and VASP agreed within 0.05 eV on a centre and 1 point on a share nine times in ten, but another choice of orbitals often changes a share by 10 to 60% of itself, and typically moves a centre by 0.1 eV, or by 0.3 for an early metal's d and 0.7 for a metal's p."}, "notes": ["Our DFT code projects the states on free atoms' orbitals, made orthogonal by Löwdin's method, and our own script averages over energy, so counts and shares are approximate.", "A shell's centre is the mean energy of the middle 80% of its filled states, over all its element's atoms, and its marks are the means around their 10% and 90% points. Its count includes its share of the bonds, so a formally empty shell has one too.", "What a shell has below the lowest energy that is counted, as in the 2s bands of N, O and F, is left out, so its count can be short.", "Energies are from the valence-band top, and states are counted down to −12 eV, or −17 for K 3p. A shell may have gaps between its marks, so its centre is a mean and needn't be a level. Weight in a distant band can pull a mark far out, and the centre too.", "The shares of the highest filled and the lowest empty state are means over any states that are degenerate with them. Those within 0.3 eV can differ, since a flatter band nearby can outweigh that state.", "The rest of the states lies in shells that aren't named, such as most elements' outer s, or in no orbital, as between the atoms. Most metals' empty p shells aren't projected on, so their neighbours' counts and shares take in part of that weight.", "These states are calculated without spin–orbit coupling, which would split Ta 5d.", "The remaining notes are on the crystal's structure and ground state.", "In a wide-gap oxide of Ti, V, Nb, Ta, Mo or W, the gap in r²SCAN is typically 0 to 15% below the measured edge of absorption, by our tests."], "values": {"filled_shells": {"K 3p": {"electrons_per_atom": 6.0, "centre_eV": -11.4, "lower_mark_eV": -11.5, "upper_mark_eV": -11.3}, "Ta 5d": {"electrons_per_atom": 2.3, "centre_eV": -3.72, "lower_mark_eV": -6.1, "upper_mark_eV": -1.8}, "B 2p": {"electrons_per_atom": 1.1, "centre_eV": -4.47, "lower_mark_eV": -5.9, "upper_mark_eV": -2.3}, "O 2p": {"electrons_per_atom": 5.0, "centre_eV": -2.45, "lower_mark_eV": -5.8, "upper_mark_eV": -0.4}}, "shares_within_0.3_eV_of_the_valence_band_top_percent": {"O 2p": 98, "Ta 5d": 1, "the rest": 1}, "shares_within_0.3_eV_of_the_conduction_band_bottom_percent": {"Ta 5d": 89, "B 2p": 5, "O 2p": 5, "the rest": 1}, "shares_of_the_highest_filled_state_percent": {"O 2p": 99, "the rest": 1}, "shares_of_the_lowest_empty_state_percent": {"Ta 5d": 93, "B 2p": 6, "O 2p": 1}}, "structure": {"cell": {"a": 8.804, "c": 3.904}, "sites": [["K", "3f", 0.4045, 0, 0], ["Ta", "3g", 0.7537, 0, 0.5], ["B", "2d", "1/3", "2/3", 0.5], ["O", "3f", 0.7367, 0, 0], ["O", "3g", 0.1802, 0, 0.5], ["O", "6k", 0.1879, 0.6846, 0.5]], "relaxed_in": "r²SCAN", "starting_structure": "a measured one from the Crystallography Open Database"}, "ground_state": {"method": "r²SCAN", "program": "our DFT code", "energy_above_hull_meV_per_atom": 0, "magnetic_order": "none"}, "notes_on_the_results": {"notes": ["The highest energy at which K 3p holds most of the states is −11.30 eV, and the next band begins 4.10 eV above that."]}, "run_times": {"this_property": ["Our DFT code, r²SCAN single point with density of states (20 atoms, 112 k-points, 896-point k-mesh for the density of states): 27 s on 16 vCPUs (AMD EPYC)."]}}